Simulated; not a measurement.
{"formula": "BaZn2(AsO4)2", "space_group": "R-3", "property": "refractive index and optical absorption", "method": {"name": "r²SCAN by independent particles, moved to HSE06's gap, without excitons, local fields, phonons or spin–orbit coupling", "program": "dft", "known_error": "In our tests on 54 crystals with direct gaps over 1.2 eV, it missed the refractive index measured below the gap by 3% on average, while Abbe numbers were about a quarter too high, and absorption near the edge was often only half the measured."}, "notes": ["The remaining notes are on the crystal's structure and ground state.", "The gap in r²SCAN is typically 20 to 30% too narrow, by our tests."], "structure": {"cell": {"a": 5.017, "c": 23.464}, "sites": [["Ba", "3a", 0, 0, 0], ["Zn", "6c", 0, 0, 0.1715], ["As", "6c", 0, 0, 0.4252], ["O", "6c", 0, 0, 0.3544], ["O", "18f", -0.0034, 0.3466, 0.7815]], "relaxed_in": "r²SCAN", "starting_structure": "a calculated one from the Open Quantum Materials Database"}, "values": {"refractive_index_at_long_wavelengths": 1.81, "electronic_permittivity": 3.26, "refractive_index_at_589_nm": 1.83, "refractive_index_at_589_nm_by_polarisation": {"across c": 1.83, "along c": 1.82}, "birefringence_at_long_wavelengths": 0.012, "birefringence_at_589_nm": 0.012, "abbe_number": 48, "onset_of_direct_absorption_at_1_per_μm_eV": 5.63, "onset_above_band_gap_eV": 0.85, "onset_of_direct_absorption_at_10_per_μm_eV": 5.99, "direct_absorption_at_589_nm_per_μm": 0, "efficiency_of_an_ideal_solar_cell_0.5_μm_thick_by_direct_absorption_percent": 0.0}, "ground_state": {"method": "r²SCAN", "program": "dft", "energy_above_hull_meV_per_atom": 13, "magnetic_order": "none"}, "notes_on_the_results": {"notes": ["Every transition is moved up by 1.23 eV, which makes the least direct gap 4.79 eV, as in HSE06. That is also its band gap.", "The transition across r²SCAN's least direct gap, at Γ, is weak: its Kane energy 2|p|²/m is 0.05 eV, as a mean over polarisations (0.07 across c and 0.00 along c). That is summed over the 2 transitions within about 0.03 eV of the lowest. The first transition at that point whose mean Kane energy is 1 eV or more lies 0.88 eV higher.", "Direct absorption that is under 1 per μm, but can still matter in a thick piece, begins at the least direct gap of 4.79 eV.", "The polarisations' onsets lie close together: their spread, from where one reaches 1 per μm to where all do, is 0.07 eV.", "Up to 12 eV, the mean ε₂, smoothed by 0.1 eV, has peaks of 3.3 at 7.6 eV and 3.6 at 9.7 eV.", "The onsets share the error of HSE06's gap. In our tests on crystals other than halides to which it gave 4 to 6 eV, HSE06 missed 14 measured band gaps by 0.4 eV on average, nearly always too narrow, and 28 edges of absorption by as much, either way.", "The remaining notes are on the crystal's structure and ground state.", "The crystal lies 13 meV per atom above another structure of this formula, a measured one (COD 9004481) in space group P2_1/c."]}, "run_times": {"this_property": ["HSE06 single point with band energies (13 atoms, 32 k-points, bands at 1 k-point): 11 s on 16 vCPUs (AMD EPYC).", "r²SCAN single point with independent-particle optics (13 atoms, 108 k-points, 99 bands, k·p interpolation between the k-points): 28 s on 4 vCPUs (AMD EPYC).", "r²SCAN single point with independent-particle optics (13 atoms, 108 k-points, 1 k-point for the optics, 28 empty bands): 12 s on 4 vCPUs (AMD EPYC).", "Together these used 5.6 vCPU-minutes."]}}